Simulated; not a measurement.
{"formula": "Cu3(P2O7)2", "space_group": "P-1", "property": "effective masses", "method": {"name": "r²SCAN without spin–orbit coupling or phonons, as the bare bands' conductivity masses, averaged over each edge's carriers at 300 K", "program": "The DFT code and BoltzTraP2 26.3.1"}, "notes": ["A carrier's mass is the harmonic mean over directions.", "The distance to the next band is the least at one k-point, among the states within 0.1 eV of the edge.", "The moments are held in their order, which a real crystal may have lost at 300 K. Another order, even of nearly the same energy, can halve or double a heavy mass.", "Values are capped at 50 mₑ. A heavier mass is only rough, and the interpolation's noise can make it far too light.", "The remaining notes are on the crystal's structure and ground state.", "r²SCAN can choose the wrong magnetic order, or give one to a crystal that really has none."], "caution": "Some of these results are doubtful; see the notes after them.", "structure": {"cell": {"a": 4.674, "b": 7.245, "c": 7.913, "alpha": 65.19, "beta": 83.33, "gamma": 69.55}, "sites": [["Cu", "1a", 0, 0, 0], ["Cu", "2i", -0.0069, 0.1781, 0.5593], ["P", "2i", 0.3683, 0.1439, 0.2001], ["P", "2i", 0.3821, 0.4558, 0.3252], ["O", "2i", 0.2284, 0.7015, 0.2564], ["O", "2i", 0.2256, 0.0343, 0.3873], ["O", "2i", 0.2243, 0.1571, 0.0347], ["O", "2i", 0.3025, 0.3882, 0.1716], ["O", "2i", 0.2732, 0.611, 0.6584], ["O", "2i", 0.2614, 0.3341, 0.5087], ["O", "2i", 0.2812, 0.9606, 0.7873]], "relaxed_in": "r²SCAN", "starting_structure": "a calculated one from the Materials Project"}, "values": {"electron_mass_mₑ": 22, "electron_masses_by_direction_mₑ": {"at 22° from [1−10]": 11, "at 2° from [01−1]": 33, "at 29° from [111]": "over 50"}, "electron_density_of_states_mass_mₑ": 14, "effective_density_of_conduction_states_at_300_K_per_cm3": 1.3e+21, "distance_to_the_next_conduction_band_of_its_spin_eV": 0.0, "hole_mass_mₑ": 13, "hole_masses_by_direction_mₑ": {"at 3° from [10−1]": 5.4, "at 8° from the normal to the ac plane": 27, "at 27° from a": "over 50"}, "hole_density_of_states_mass_mₑ": 14, "effective_density_of_valence_states_at_300_K_per_cm3": 1.3e+21, "distance_to_the_next_valence_band_of_its_spin_eV": 0.38}, "ground_state": {"method": "r²SCAN", "program": "dft", "energy_above_hull_meV_per_atom": 51, "magnetic_order": "antiferromagnetic"}, "notes_on_the_results": {"notes": ["Electrons: 11.0 mₑ at 22° from [1−10], 32.8 at 2° from [01−1] and 78 at 29° from [111], with a harmonic mean of 22.4. Their density-of-states mass, with all bands and valleys, is 13.9 mₑ. At the edge's own wavevector, the next band of its spin lies 0.14 eV higher. Among the states within 0.1 eV of the edge, that vertical distance falls to zero.", "Holes: 5.38 mₑ at 3° from [10−1], 26.9 at 8° from the normal to the ac plane and 190 at 27° from a, with a harmonic mean of 13.1. Their density-of-states mass, with all bands and valleys, is 13.8 mₑ. At the edge's own wavevector, the next band of its spin lies 0.58 eV lower. Among the states within 0.1 eV of the edge, that vertical distance falls to about 0.38 eV.", "The gap of these bands, 0.36 eV, is well under HSE06's, 1.83, but HSE06 can overstate the gaps of such compounds, so either may be the nearer.", "The real crystal may be a metal, without these band edges.", "The magnetic cell is twice as large as the crystal's primitive cell. That folds the bands, so the next band can be the same one, brought from another wavevector.", "The remaining notes are on the crystal's structure and ground state.", "The crystal's relaxation moved far from the starting structure.", "Without a U, the gap in r²SCAN of a compound with moments on an open d shell can be several times too narrow."], "on_the_method": {"known_error": "We have no test on magnets or on bands as narrow as its electrons' and holes', whose masses depend strongly on the functional, and whose real carriers often hop as small polarons."}}, "run_times": {"this_property": ["r²SCAN single point with band energies, 7 runs (42 atoms, 252 k-points, spin-polarised): from 99 s (bands at 2 k-points) to 6.0 min (bands at 211 k-points) on 16 vCPUs, summing to 28 min.", "BoltzTraP2, band interpolation and Boltzmann transport (42 atoms, 12 bands, 245 irreducible k-points): 4 s on 4 vCPUs (AMD EPYC).", "Together these used 7.5 vCPU-hours."]}}